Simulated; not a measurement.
{"formula": "MnScAlS4", "space_group": "Imma", "property": "electronic permittivity and Born charges", "method": {"name": "HSE06 perturbation theory, with the ions held, on the structure from r²SCAN, in its magnetic order", "program": "dft", "known_error": "In our tests of HSE06 on 15 magnetic insulators, beside four in which it gave no value or didn't finish, the electronic permittivity was typically 6% from the measured one, and no crystal's mean error was much over 10%, except in two compounds of Eu, whose values were 20 and 51% too high."}, "notes": ["The indices and the reflectance, at normal incidence, hold well below the gap and above the vibrations, and the polarisability is by Clausius and Mossotti's relation. A single permittivity is a mean over directions, and the single index and the reflectance follow from the mean electronic permittivity. The principal indices are listed lowest first, and the birefringence is their spread.", "Tensors have x along a and y in the plane of a and b, and a Born tensor is that of the atom at its site's listed position, with a row for each direction of the field. An element's sites are numbered in the structure's order.", "The structure's stability wasn't tested in HSE06.", "The remaining notes are on the crystal's structure and ground state.", "r²SCAN can choose the wrong magnetic order, or give one to a crystal that really has none."], "caution": "Some of these results are doubtful; see the notes after them.", "values": {"electronic_permittivity": 5.99, "refractive_index": 2.45, "principal_refractive_indices": [2.415, 2.453, 2.473], "birefringence": 0.057, "reflectance_below_the_gap": 0.176, "electronic_polarisability_Å3_per_formula_unit": 20.8, "electronic_permittivity_tensor": [[5.83, 0, 0], [0, 6.11, 0], [0, 0, 6.02]], "born_charges_e": [{"site": "Mn", "mean": 2.38, "tensor": [[2.36, 0, 0.22], [0, 2.48, 0], [0.25, 0, 2.29]]}, {"site": "Sc", "mean": 3.69, "tensor": [[3.19, 0, 0], [0, 4.06, 0.1], [0, 0.08, 3.82]]}, {"site": "Al", "mean": 3.24, "tensor": [[3.35, 0, 0], [0, 3.12, 0], [0, 0, 3.24]]}, {"site": "S1", "mean": -2.29, "tensor": [[-1.59, 0, 0], [0, -2.62, 0.67], [0, 0.55, -2.65]]}, {"site": "S2", "mean": -2.36, "tensor": [[-2.86, 0, 0.61], [0, -2.21, 0], [0.73, 0, -2.03]]}]}, "structure": {"cell": {"a": 7.296, "b": 7.363, "c": 10.388}, "sites": [["Mn", "4c", 0.25, 0.25, 0.25], ["Sc", "4a", 0, 0, 0], ["Al", "4e", 0, 0.25, 0.6325], ["S", "8h", 0, 0.0068, 0.2471], ["S", "8i", 0.2477, 0.25, 0.0001]], "relaxed_in": "r²SCAN", "starting_structure": "a calculated one from the Alexandria database"}, "ground_state": {"method": "r²SCAN", "program": "dft", "energy_above_hull_meV_per_atom": 42, "magnetic_order": "antiferromagnetic"}, "notes_on_the_results": {"notes": ["Those differ slightly, which adds to the error of any difference between the runs, and can by itself fail a check.", "The field's first k-mesh was too coarse, so HSE06's response is from a finer one.", "Where the gap without exact exchange is narrow or closed, as it is here, HSE06's electronic permittivity can be far off.", "The remaining notes are on the crystal's structure and ground state.", "Without a U, the gap in r²SCAN of a compound with moments on an open d shell can be several times too narrow."]}, "run_times": {"this_property": ["HSE06 single point (28 atoms, 3×3×3 k-mesh, spin-polarised): 2.9 min on 16 vCPUs (Intel Xeon).", "HSE06 DFPT permittivity and Born charges with their ground state (28 atoms, 3×3×3 k-mesh, spin-polarised): 70 min on 32 vCPUs (AMD EPYC).", "PBEsol+U single point, 2 runs (28 atoms, 24 k-points, spin-polarised): 29 to 30 s each on 4 vCPUs (AMD EPYC).", "PBEsol+U single point (28 atoms, 72 k-points, spin-polarised): 12 s on 16 vCPUs (AMD EPYC).", "PBEsol+U search for the lowest filling of the orbitals (28 atoms, 4 k-points, spin-polarised, light settings): 11 s on 4 vCPUs (AMD EPYC).", "PBEsol+U single point with band energies, 2 runs (28 atoms, 72 k-points, spin-polarised): 11 s (bands at 4 k-points) and 28 s (bands at 70 k-points) on 16 vCPUs (AMD EPYC).", "HSE06 DFPT permittivity and Born charges with their ground state (28 atoms, 64 k-points, further k-points of its own for the field's response, spin-polarised): 71 min on 32 vCPUs (Intel Xeon).", "Together these used 76 vCPU-hours."]}}